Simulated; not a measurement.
{"formula": "Zr4FeAl", "space_group": "P4/mcc", "property": "orbital make-up of the electronic states", "method": {"name": "r²SCAN, with Löwdin's projections of the states", "program": "our DFT code", "known_error": "In our tests on 61 crystals, our DFT code and VASP agreed within 0.05 eV on a centre and 1 point on a share nine times in ten, but another choice of orbitals often changes a share by 10 to 60% of itself, and typically moves a centre by 0.1 eV, or by 0.3 for an early metal's d and 0.7 for a metal's p."}, "notes": ["Our DFT code projects the states on free atoms' orbitals, made orthogonal by Löwdin's method, and our own script averages over energy, so counts and shares are approximate.", "A shell's centre is the mean energy of the middle 80% of its filled states, over all its element's atoms, and its marks are the means around their 10% and 90% points. Its count includes its share of the bonds, so a formally empty shell has one too.", "Energies are from the Fermi level, and states are counted down to −12 eV, or −17 for Zr 4d and Al 3p. A shell may have gaps between its marks, so its centre is a mean and needn't be a level. Weight in a distant band can pull a mark far out, and the centre too.", "Densities of states are of both spins, and are converged to about 5%, except beside narrow peaks and in dips. Those at the Fermi level are averaged over about 0.1 eV, so beside a steep edge they take in its tail.", "The rest of the states lies in shells that aren't named, such as most elements' outer s, or in no orbital, as between the atoms. Most metals' empty p shells aren't projected on, so their neighbours' counts and shares take in part of that weight.", "The remaining notes are on the crystal's structure and ground state.", "r²SCAN puts the magnetic metals Cr, Fe and Co too low in energy beside many of their compounds, so one that has been made can seem unstable, most of all where that element is among its competing phases.", "r²SCAN can give a metal moments that are too large, or that the real one lacks, and can choose the wrong order."], "caution": "The crystal's structure or ground state is in some doubt; see the notes after the results.", "values": {"filled_shells": {"Zr 4d": {"electrons_per_atom": 3.1, "centre_eV": -1.34, "lower_mark_eV": -3.3, "upper_mark_eV": -0.3}, "Fe 3d": {"electrons_per_atom": 6.8, "centre_eV": -2.43, "lower_mark_eV": -3.5, "upper_mark_eV": -0.8}, "Al 3p": {"electrons_per_atom": 2.4, "centre_eV": -2.09, "lower_mark_eV": -5.0, "upper_mark_eV": -0.4}}, "states_at_the_fermi_level_per_eV_per_atom": 0.95, "mean_states_per_eV_per_atom_in_ranges_from_the_fermi_level": {"−1.5 to 0 eV": 1.29, "−0.3 to 0 eV": 1.16, "0 to 0.3 eV": 0.83, "0 to 1.5 eV": 0.95}, "shares_at_the_fermi_level_percent": {"Zr 4d": 71, "Fe 3d": 11, "Al 3p": 7, "the rest": 11}, "states_at_the_fermi_level_per_eV_per_atom_of_its_element": {"Zr 4d": 1.02, "Fe 3d": 0.62, "Al 3p": 0.42}}, "structure": {"cell": {"a": 6.716, "c": 5.357}, "sites": [["Zr", "8m", 0.1493, 0.3305, 0], ["Fe", "2a", 0, 0, 0.25], ["Al", "2c", 0.5, 0.5, 0.25]], "relaxed_in": "r²SCAN", "starting_structure": "a calculated one from the Alexandria database"}, "ground_state": {"method": "r²SCAN", "program": "our DFT code", "energy_above_hull_meV_per_atom": 81, "magnetic_order": "antiferromagnetic", "kind_of_order_is_decided_in_this_method": false}, "notes_on_the_results": {"notes": ["Within 1.5 eV of the Fermi level the density of states, per eV and atom and averaged over about 0.1 eV, is highest (1.53) at −0.95 eV. It stays above half of that from −1.63 to +1.48 eV, which reaches beyond those 1.5 eV. Within 1.5 eV of the Fermi level it is lowest (0.75) at the upper end of that range.", "The remaining notes are on the crystal's structure and ground state.", "The magnetic order is undecided, since the lowest states are too close to rank with confidence."]}, "run_times": {"this_property": ["Our DFT code, r²SCAN single point with density of states (24 atoms, 112 k-points, 588-point k-mesh for the density of states, spin-polarised): 1.7 min on 16 vCPUs (Intel Xeon)."]}}